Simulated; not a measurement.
{"step": "O–H → bare O + H in a nearby bond", "site": "a dangling bond on O, backed by one Si", "place": "3.3 Å into the amorphous SiO₂ from interface 1, the Si face, (0001), of 4H-SiC under SiO₂", "stack": "SiO₂ on the polar faces of 4H-SiC", "series": ["the step X–H → bare X + H in a nearby bond (X is the site's own atom), at the dangling bonds in a stack of SiO₂ on the polar faces of 4H-SiC"], "model": "The clean cell has 282 atoms and is 11.1 × 11.1 Å in the plane. It repeats 15 Å of 4H-SiC and 11 Å of amorphous SiO₂, with no vacuum. In the plane the 4H-SiC has r²SCAN's lattice constant (a = 3.078 Å). The film is one small, fully bonded network of about 2.2 g/cm³, which stands in for the glass. Interface 1 has 11 Si–O bonds to the film, with one C adatom on three Si. Interface 2 has eight C–Si and three C–O bonds to the film. The cell is one of 48 networks that were annealed by switching bonds under a model of springs, with eight H atoms on chosen sorts of site. The learned potential PET-MAD relaxed the lowest, and r²SCAN chose among eight for a low energy, a clean gap, a small field in the channel and a usual density. The cell was aged until 47 anneals and pushes with PET-MAD proposed nothing that r²SCAN put 0.01 eV lower. r²SCAN then relaxed its atoms and its period. A real interface has many local structures, and this is only one.", "method": "Plane-wave PAW DFT in our DFT code, with waves that fade out about a cutoff of 510 eV and end at 561, the one k-point (¼, ¼, ¼) and 0.01 eV of Gaussian smearing. A model of springs sketched routes for this step, with its possible partners and the sides from which they meet. PET-MAD and another learned potential followed those, and proposed 2 routes. The meta-GGA r²SCAN took a single point at each one's top, and relaxed the ends of each, with all atoms free in a fixed lattice. It ran a climbing-image nudged elastic band of five inner images on 1 of them. The screened hybrid HSE06 then relaxed that route's ends and band again. The values in the double range-separated hybrid HISS are single points on HSE06's structures. The values in the GGA RPBE are single points on r²SCAN's structures. The periodic images of each stage's fitted dipole are removed by this study's own model of layered dielectrics. Every functional's start, top and end were solved with a search for lower electronic states. This is one step at one site of one model, and another mechanism can be lower. The energies have no vibrations, tunnelling or temperature.", "known_errors": "Against 10 measured activation energies of H₂'s reaction with dangling bonds and of the H's loss, with zero-point terms, HSE06 was 0.35 eV off on average (16% of their size). That missed our marks, but beat predicting no change between like cases. The others' mean misses were: HISS 0.36 eV (17%), r²SCAN 0.39 eV (18%). At the Si and Ge of a channel, its barriers counted from H₂ in the gas were on average 0.33 eV too low (21%), and its energies to free an H atom 0.48 eV too high (18%). Some of the measured barriers count from H₂ dissolved in the oxide, which could move that first error by 0.1 eV (6%) either way. Those are all in Si, SiGe, SiC or SiO₂, and no other material's, passivant's or step's energy was checked. In 162 cases drawn at random, a wider search from another seed found a top over 0.1 eV lower in r²SCAN for 11, by up to 1.05 eV (65% of its barrier). In 124 cases, VASP's r²SCAN barrier on the same structures differed by 0.01 eV on average (0.9%).", "notes": ["In HSE06 and r²SCAN H283 ends on C181 alone, and not midway in a bond."], "conventions": "The reaction energy is the end's less the start's. Each is this route's own local minimum, with the reactants or the products side by side, and their lowest form can lie well under it. Atoms keep their numbers in the clean stack, but for added ones and the site's own H, which follow those, and z runs across the layers. Each near atom is given in one periodic image, so a bond may cross the cell's edge. An IAO charge is an atom's charge in our DFT code's intrinsic atomic orbitals.", "bonds_in_HSE06": {"broken": ["Si175–C181", "O190–H283"], "formed": ["C181–H283"]}, "barrier_eV": {"HSE06": 2.81, "HISS": 3.06, "r²SCAN": 2.6, "RPBE": 2.41}, "reverse_barrier_eV": {"HSE06": 0.94, "HISS": 1.14, "r²SCAN": 0.94, "RPBE": 0.78}, "reaction_energy_eV": {"HSE06": 1.87, "HISS": 1.92, "r²SCAN": 1.66, "RPBE": 1.64}, "agreement_of_the_functionals": {"spread_of_the_barrier": "0.65 eV, or 23% of HSE06's barrier", "all_give_the_reaction_energy_one_sign": true}, "paths": {"HSE06": {"distance_along_it_angstrom": [0.0, 1.12, 2.19, 4.35, 5.39, 6.4, 8.07], "uncorrected_energy_eV": [0.0, 0.18, 0.68, 2.82, 2.31, 2.26, 1.94], "lengths_angstrom": {"Si175–C181": [2.01, 2.02, 2.06, 2.9, 3.17, 3.2, 3.22], "Si175–H283": [3.96, 3.59, 3.02, 2.58, 2.68, 2.74, 2.76], "C181–H283": [3.69, 3.16, 2.46, 1.37, 1.1, 1.1, 1.1], "O190–H283": [0.96, 0.96, 0.96, 1.34, 2.33, 2.95, 3.89]}}, "r²SCAN": {"distance_along_it_angstrom": [0.0, 0.78, 2.0, 3.88, 5.61, 7.02, 8.99], "uncorrected_energy_eV": [0.0, 0.08, 0.07, 0.96, 2.61, 2.09, 1.73], "lengths_angstrom": {"Si175–C181": [2.02, 2.02, 2.02, 2.18, 2.91, 3.19, 3.22], "Si175–H283": [3.96, 4.57, 3.75, 2.83, 2.59, 2.72, 2.76], "C181–H283": [3.69, 4.04, 3.41, 2.28, 1.39, 1.1, 1.1], "O190–H283": [0.97, 0.96, 0.97, 0.97, 1.33, 2.77, 3.91]}}}, "hydrogen's_vibrations_in_r²SCAN": {"moving_atoms_with_all_others_held": ["H283"], "harmonic_modes_per_cm": {"start": [437, 964, 3537], "top": ["1339i", 1129, 1280], "end": [866, 1048, 2859]}, "zero_point_energy_to_add_eV": {"barrier": {"H": -0.157, "D": -0.111}, "reverse_barrier": {"H": -0.147, "D": -0.104}, "reaction_energy": {"H": -0.01, "D": -0.007}}}, "rates": {"about": "Estimates as (kT/h) exp(−barrier/kT), with any zero-point term above, and with no entropy or tunnelling. They are for atoms that already lie as at that end, so the supply of a reactant isn't in them. A barrier under 0.15 eV has none, nor has a path with no top between its ends, or an end that is held or that lies over a dip. The isotope ratio is from the harmonic partition functions of the modes above. An error of 0.1 eV is a factor of 18 at 125 °C, and of 6 at 400 °C.", "forward at 125 °C": {"log10_per_second": {"HSE06": -20.7, "HISS": -23.8, "r²SCAN": -18.0, "RPBE": -15.6}, "spread_in_decades": 8.2, "rate_over_that_with_D_for_every_moving_H": 4.4}, "forward at 400 °C": {"log10_per_second": {"HSE06": -6.7, "HISS": -8.6, "r²SCAN": -5.1, "RPBE": -3.7}, "spread_in_decades": 4.9, "rate_over_that_with_D_for_every_moving_H": 2.6}, "reverse at 125 °C": {"log10_per_second": {"HSE06": 2.9, "HISS": 0.3, "r²SCAN": 2.9, "RPBE": 4.9}, "spread_in_decades": 4.6, "rate_over_that_with_D_for_every_moving_H": 3.7}, "reverse at 400 °C": {"log10_per_second": {"HSE06": 7.2, "HISS": 5.7, "r²SCAN": 7.2, "RPBE": 8.4}, "spread_in_decades": 2.7, "rate_over_that_with_D_for_every_moving_H": 2.3}}, "electrons_in_HSE06": {"gap of 4H-SiC, eV": 3.13, "start": {"iao_charges": {"H283": 0.4, "O190": -0.85, "Si175": 0.99, "C181": -0.78}}, "top": {"iao_charges": {"H283": 0.27, "O190": -0.94, "Si175": 1.18, "C181": -0.85}, "localised orbitals over the valence edge of 4H-SiC": [{"eV": -0.85, "spin": "both", "filling": 1.0, "largest_shares": {"O190": 0.29, "O278": 0.05}}, {"eV": -0.19, "spin": "both", "filling": 1.0, "largest_shares": {"O190": 0.32, "C181": 0.22, "H283": 0.11}}, {"eV": 2.91, "spin": "both", "filling": 0.0, "largest_shares": {"Si175": 0.36, "C157": 0.06}}]}, "end": {"iao_charges": {"H283": 0.19, "O190": -1.03, "Si175": 1.2, "C181": -0.79}, "localised orbitals over the valence edge of 4H-SiC": [{"eV": 0.76, "spin": "both", "filling": 1.0, "largest_shares": {"O190": 0.83}}, {"eV": 0.77, "spin": "both", "filling": 1.0, "largest_shares": {"O190": 0.82}}, {"eV": 2.53, "spin": "both", "filling": 0.0, "largest_shares": {"Si175": 0.36, "C159": 0.06, "C157": 0.06, "C160": 0.06}}]}}, "ends_in_HSE06": {"start": [{"atom": "H283", "bonds_angstrom": {"O190": 0.965}}, {"atom": "O190", "bonds_angstrom": {"H283": 0.965, "Si200": 1.597}, "bond_angles_degrees": [120.6]}, {"atom": "Si175", "bonds_angstrom": {"C160": 1.841, "C159": 1.935, "C157": 1.936, "C181": 2.01}, "bond_angles_degrees": [73.8, 104.0, 108.7, 109.1, 126.1, 126.6]}, {"atom": "C181", "bonds_angstrom": {"H182": 1.086, "Si178": 1.994, "Si176": 2.006, "Si175": 2.01}, "bond_angles_degrees": [82.4, 82.7, 82.9, 129.7, 130.5, 130.6]}], "end": [{"atom": "H283", "bonds_angstrom": {"C181": 1.101}}, {"atom": "O190", "bonds_angstrom": {"Si200": 1.529}}, {"atom": "Si175", "bonds_angstrom": {"C160": 1.782, "C159": 1.802, "C157": 1.807}, "bond_angles_degrees": [115.7, 116.6, 120.5]}, {"atom": "C181", "bonds_angstrom": {"H182": 1.083, "H283": 1.101, "Si178": 1.961, "Si176": 1.972}, "bond_angles_degrees": [85.8, 107.0, 107.0, 107.6, 123.0, 124.0]}]}, "near_atoms_in_HSE06_angstrom": {"start": {"H283": [1.42, -1.91, 1.12], "O190": [1.04, -2.13, 1.98], "C181": [-0.25, 0.73, -0.84], "H182": [-0.27, 0.77, 0.25], "Si200": [-0.37, -1.52, 2.42], "Si175": [-0.61, -0.8, -2.09], "Si178": [1.22, 1.11, -2.12], "O244": [-0.26, 0.1, 2.55], "Si176": [-1.33, 1.75, -2.18], "C160": [-0.23, 0.66, -3.15], "O278": [-1.53, -1.91, 1.36], "O279": [2.55, -2.03, -0.31], "C159": [0.61, -2.23, -2.54], "Si166": [2.35, -1.81, -1.97], "C157": [-2.35, -1.5, -2.58], "Si170": [-3.62, -0.27, -2.01], "O227": [-0.79, -2.22, 3.82], "O234": [0.19, -4.26, -0.41], "O277": [0.57, 4.26, -0.49], "Si180": [0.19, -4.0, -2.04], "Si145": [-0.24, 0.67, -4.87], "Si219": [3.65, -3.14, 0.25], "O269": [2.65, -0.67, 4.22], "Si144": [0.62, -2.26, -4.51], "O267": [3.77, -3.28, 1.85], "Si142": [-2.36, -1.52, -4.51]}, "top, those over 0.1 Å from the start": {"H283": [0.0, 0.0, 0.0], "O190": [0.2, -1.14, 0.68], "C181": [-0.03, 1.24, -0.6], "H182": [0.1, 1.84, 0.3], "Si200": [-0.52, -1.28, 2.1], "Si175": [-0.63, -1.05, -2.27], "Si178": [1.28, 1.15, -2.02], "O244": [-0.45, 0.21, 2.74], "Si176": [-1.27, 1.77, -2.03], "C160": [-0.22, 0.56, -2.95], "O278": [-2.01, -1.79, 1.76], "C159": [0.66, -2.32, -2.57], "O227": [-0.23, -2.26, 3.44], "Si145": [-0.22, 0.63, -4.74], "O269": [2.47, -0.53, 4.17]}, "end, those over 0.1 Å from the start": {"H283": [-0.31, 0.52, -0.22], "O190": [1.19, -2.28, 2.03], "C181": [-0.06, 1.51, -0.63], "H182": [0.11, 2.17, 0.21], "Si200": [-0.15, -1.64, 2.36], "Si175": [-0.69, -1.08, -2.44], "Si178": [1.27, 1.22, -2.04], "O244": [-0.18, 0.04, 2.46], "Si176": [-1.33, 1.87, -2.09], "C160": [-0.26, 0.59, -2.92], "O278": [-1.39, -1.95, 1.29], "C157": [-2.42, -1.56, -2.64], "Si145": [-0.25, 0.65, -4.73], "Si219": [3.56, -3.08, 0.3], "O269": [2.74, -0.73, 4.25]}}, "run_times": ["r²SCAN relaxation in our DFT code (282 atoms): 48 s on 16 vCPUs (AMD EPYC).", "r²SCAN single point with a search for lower states in our DFT code, 5 runs (282 atoms): 92 to 221 s each on 16 vCPUs (AMD EPYC, Intel Xeon).", "sketches of the reaction's routes from a model of springs: 2 s on 2 vCPUs (AMD EPYC).", "searches for saddles and their ends with a learned potential, and not DFT (282 atoms): 61 s on one shared H100.", "r²SCAN single point in our DFT code, 2 runs (282 atoms): 35 to 38 s each on 16 vCPUs (AMD EPYC).", "r²SCAN relaxation of a reaction's end in our DFT code, 4 runs (282 atoms): 47 to 111 s each on 16 vCPUs (AMD EPYC, Intel Xeon).", "search of the reaction's routes with the learned potential PET-MAD (282 atoms): 705 s on 16 vCPUs (AMD EPYC).", "r²SCAN elastic band in our DFT code (282 atoms): 814 s on 16 vCPUs (AMD EPYC).", "HSE06 relaxation in our DFT code (282 atoms): 221 s on 16 vCPUs (AMD EPYC).", "HSE06 single point with a search for lower states in our DFT code (282 atoms): 29 s on one H200.", "HSE06 relaxation of a reaction's end in our DFT code, 2 runs (282 atoms): 288 to 827 s each on 16 vCPUs (Intel Xeon).", "HSE06 elastic band in our DFT code (282 atoms): 2,720 s on 32 vCPUs (Intel Xeon).", "HSE06 single point with a search for lower states in our DFT code, 4 runs (282 atoms): 563 to 1,373 s each on 32 vCPUs (AMD EPYC, Intel Xeon).", "HISS single point with a search for lower states in our DFT code, 4 runs (282 atoms): 462 to 874 s each on 32 vCPUs (AMD EPYC, Intel Xeon).", "HISS single point with a search for lower states in our DFT code (282 atoms): 53 s on one H200.", "RPBE single point with a search for lower states in our DFT code, 5 runs (282 atoms): 76 to 140 s each on 16 vCPUs (AMD EPYC, Intel Xeon).", "r²SCAN displacements of hydrogen in our DFT code, 3 runs (282 atoms): 150 to 289 s each on 16 vCPUs (Intel Xeon)."]}